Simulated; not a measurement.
{"formula": "Cs2EuP4O12", "space_group": "I-4", "property": "refractive index and optical absorption", "method": {"name": "r²SCAN by independent particles, moved to HSE06's gap, without excitons, local fields, phonons or spin–orbit coupling", "program": "dft", "known_error": "We have no test on magnets, and in our tests on 54 other crystals with direct gaps over 1.2 eV, it missed the refractive index measured below the gap by 3% on average."}, "notes": ["The onsets share the error of HSE06's gap. In our tests on three rock-salt chalcogenides of divalent europium, HSE06's gap was 1 to 1.5 eV narrower than the measured one, and we have no test on its other compounds.", "The remaining notes are on the crystal's structure and ground state.", "r²SCAN can make the volume of a compound of divalent Eu 5% too small.", "r²SCAN puts europium's filled 4f states too high, so the real gap may be much wider than r²SCAN's.", "r²SCAN can choose the wrong magnetic order, or give one to a crystal that really has none."], "caution": "Some of these results are doubtful; see the notes after them.", "structure": {"cell": {"a": 7.819, "c": 10.532}, "sites": [["Cs", "4e", 0, 0, 0.1742], ["Eu", "2c", 0, 0.5, 0.25], ["P", "8g", 0.1594, 0.205, 0.5245], ["O", "8g", 0.0397, 0.8147, 0.5659], ["O", "8g", 0.1413, 0.6804, 0.0565], ["O", "8g", 0.183, 0.7406, 0.3561]], "relaxed_in": "r²SCAN", "starting_structure": "a guess, made by putting other elements into another crystal's structure, and relaxing or resizing it with learned potentials"}, "values": {"refractive_index_at_long_wavelengths": 1.56, "electronic_permittivity": 2.42, "refractive_index_at_589_nm": 1.57, "refractive_index_at_589_nm_by_polarisation": {"across c": 1.56, "along c": 1.58}, "birefringence_at_long_wavelengths": 0.014, "birefringence_at_589_nm": 0.014, "abbe_number": 62, "onset_of_direct_absorption_at_1_per_μm_eV": 4.33, "onset_above_band_gap_eV": 1.16, "onset_of_direct_absorption_at_10_per_μm_eV": 4.45, "direct_absorption_at_589_nm_per_μm": 0, "efficiency_of_an_ideal_solar_cell_0.5_μm_thick_by_direct_absorption_percent": 0.1}, "ground_state": {"method": "r²SCAN", "program": "dft", "energy_above_hull_meV_per_atom": 18, "magnetic_order": "ferromagnetic", "kind_of_order_is_decided_in_this_method": false}, "notes_on_the_results": {"notes": ["Every transition is moved up by 2.14 eV, which makes the least direct gap 3.18 eV, as in HSE06. That is also its band gap.", "The transition across r²SCAN's least direct gap, at Γ, is forbidden or nearly so: its Kane energy 2|p|²/m is under 0.01 eV. No transition at that point up to 3.0 eV higher has a mean Kane energy of 1 eV.", "Direct absorption that is under 1 per μm, but can still matter in a thick piece, begins at the least direct gap of 3.18 eV.", "Up to 10 eV, the mean ε₂, smoothed by 0.1 eV, has a peak of 0.40 at 4.5 eV.", "Sunlight (AM1.5G) offers 1.1 mA/cm² above the band gap of 3.18 eV, of which a film 500 nm thick on a mirror, with no reflection at its front, absorbs 0.0. With only the radiative loss of a perfect absorber with that gap, a film's efficiency would be 0.1%. That is as uncertain as the absorption near the edge.", "The shift exceeds the gap that it corrects, so the strength of the absorption near the edge is uncertain. Where that absorption is strong, the index is uncertain too, even at long wavelengths. In a magnet one shift for all transitions is crude, and those within an ion's own shell, which colour many such crystals, are missing. r²SCAN misplaces the f levels of Eu, so the transitions from or to them are unreliable.", "The remaining notes are on the crystal's structure and ground state.", "The magnetic order is undecided, since the lowest states are too close to rank with confidence. The spins lie 7.6 Å or more apart and hardly couple, so they would be paramagnetic at all but the lowest temperatures."]}, "run_times": {"this_property": ["HSE06 single point with band energies (19 atoms, 3×3×3 k-mesh, bands at 4 k-points, spin-polarised): 27 s on 16 vCPUs (AMD EPYC).", "r²SCAN single point with independent-particle optics (19 atoms, 128 k-points, 144 bands, k·p interpolation between the k-points, spin-polarised): 33 s on 16 vCPUs (AMD EPYC).", "r²SCAN single point with independent-particle optics (19 atoms, 128 k-points, 1 k-point for the optics, 38 empty bands, spin-polarised): 32 s on 16 vCPUs (AMD EPYC).", "Together these used 25 vCPU-minutes."]}}